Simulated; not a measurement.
{"material": "amorphous Co₄₅Fe₂₈B₂₂Sc₅", "nominal_atomic_percent": {"B": 22.0, "Co": 45.0, "Fe": 28.0, "Sc": 5.0}, "how_its_cells_were_made": "The learned potential PET-OMat-S 1.0 cooled 4 melts of about 100 atoms (starting temperature 2500 to 2900 K) at 69 to 80 K/ps, with its pressure corrected to DFT's, to 45% of their starting temperature, and then to 300 K in a few ps. VASP, in r²SCAN at one k-point, with collinear spin from a ferromagnetic start, then relaxed each glass's atoms and volume at 0 K. So fast a quench leaves more disorder than a real glass has, and the composition may really crystallise or unmix.", "cell": "Number 2 of 4. One cell's values scatter about the glass's.", "atoms_in_the_cell": {"B": 22, "Co": 45, "Fe": 28, "Sc": 5}, "structure": {"method": "A learned potential's quench, relaxed in r²SCAN by VASP.", "cubic_cell_side_angstrom": 10.141, "positions_angstrom": {"B": [[6.52, 5.27, 7.6], [1.5, 5.8, 9.12], [1.73, 0.85, 3.97], [6.08, 8.2, 8.95], [9.69, 8.6, 1.48], [5.41, 4.44, 8.67], [2.31, 9.86, 8.49], [0.79, 2.92, 6.92], [9.45, 1.01, 9.93], [4.61, 0.44, 3.31], [5.7, 4.12, 2.01], [9.04, 0.91, 8.13], [6.77, 8.59, 2.03], [3.8, 10.0, 7.2], [5.85, 1.67, 8.52], [1.51, 5.9, 5.75], [8.07, 4.7, 5.17], [5.12, 3.39, 5.33], [7.09, 7.48, 3.48], [9.29, 3.64, 6.16], [4.57, 2.9, 8.55], [2.35, 0.73, 10.09]], "Co": [[3.86, 0.99, 8.81], [7.58, 4.71, 1.33], [9.15, 3.05, 8.06], [8.59, 7.22, 5.11], [3.71, 4.54, 1.64], [4.49, 4.47, 6.86], [5.44, 5.4, 0.36], [6.89, 3.63, 6.35], [7.42, 4.11, 9.04], [1.01, 2.14, 0.73], [4.02, 8.55, 8.62], [4.81, 1.92, 6.75], [1.54, 7.9, 8.67], [4.65, 8.08, 6.3], [0.66, 4.93, 7.29], [8.11, 5.7, 3.4], [0.48, 9.62, 7.53], [1.18, 8.98, 2.63], [9.83, 3.93, 2.53], [0.68, 9.78, 0.19], [1.05, 3.75, 9.19], [6.63, 0.21, 3.01], [8.66, 8.74, 3.22], [7.35, 1.37, 6.9], [10.01, 5.11, 4.91], [1.08, 7.42, 4.54], [2.18, 2.9, 2.73], [8.45, 5.43, 7.1], [5.74, 6.12, 2.62], [7.57, 1.45, 9.43], [8.26, 0.65, 4.65], [7.24, 6.43, 9.37], [2.36, 4.02, 5.6], [8.59, 2.92, 4.33], [1.0, 1.46, 8.53], [4.12, 4.43, 3.91], [6.19, 1.78, 4.67], [9.73, 1.46, 6.33], [8.18, 9.96, 1.1], [7.11, 7.54, 7.25], [4.83, 2.3, 2.47], [8.59, 9.37, 6.64], [5.46, 7.71, 0.63], [6.49, 3.96, 3.81], [3.41, 4.55, 9.23]], "Fe": [[4.85, 0.01, 5.36], [8.06, 7.15, 1.32], [5.15, 8.44, 3.42], [6.85, 8.87, 5.16], [0.01, 6.5, 2.62], [1.45, 4.84, 1.05], [0.3, 9.6, 4.98], [2.73, 2.95, 7.64], [5.98, 9.8, 7.67], [0.79, 2.54, 4.65], [2.79, 0.64, 2.09], [2.8, 6.22, 7.4], [2.34, 8.58, 6.44], [7.27, 2.35, 2.09], [9.45, 5.54, 9.6], [3.25, 2.57, 0.41], [0.85, 7.25, 0.56], [3.53, 1.98, 4.48], [2.96, 9.33, 4.17], [5.02, 6.51, 8.28], [3.36, 6.56, 5.01], [0.0, 7.25, 6.85], [3.24, 6.65, 10.02], [1.78, 5.08, 3.58], [2.95, 8.93, 0.51], [9.05, 3.1, 0.43], [5.69, 2.99, 0.15], [2.17, 0.97, 6.24]], "Sc": [[3.08, 7.05, 2.42], [6.03, 6.09, 5.3], [9.82, 1.03, 2.52], [8.66, 8.66, 9.16], [5.47, 0.19, 0.6]]}}, "density": {"method": "The volume that VASP's r²SCAN gave after the learned potential's quench.", "known_error": "Against 31 measured amorphous metals it was 3% high on average, and its root-mean-square error in a change was 9%.", "g_per_cm3": 7.45}}